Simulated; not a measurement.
{"what": "The passage of one Mg atom through graphene with a six-atom hole (one ring) whose 6 rim atoms are replaced by O.", "series": ["Metals through graphene with a six-atom hole (one ring) whose 6 rim atoms are replaced by O (the metal changes)", "Mg through openings in graphene (the opening changes)"], "method": "Plane-wave PAW DFT in our DFT code, with a smooth cutoff about 540 eV, Gaussian smearing of 0.05 eV, a dipole correction and a search for lower electronic states at each minimum and top. Structures, and every value that names no other method, are from r²SCAN+rVV10 on a shifted 2×2 k-mesh, at its own lattice constant. The values of HSE06+rVV10, rev-vdW-DF2, RPBE are single points at those structures, and not their own minima or saddles. HSE06's rVV10 has our DFT code's own fitted damping. RPBE has no dispersion. Each value under energies includes the change that r²SCAN+rVV10 gave on a shifted 4×4 k-mesh. The periodic cell is neutral, with one guest, and the sheet free-standing, with no substrate, metal film or field. Energies are static, with no zero-point or thermal terms, and with collinear spin and no spin–orbit coupling.", "search": "The learned potential PET-MAD-S 1.6 proposed the structures: it dropped the atom on up to ten spots of each face (or of one, where they're alike) and put it at 16 random places in the sheet, all within 3.4 Å of the defect's middle. The minima and tops given here were then relaxed in r²SCAN+rVV10, with every atom free and the cell fixed, the tops by a climbing elastic band. The atom was also dropped into the widest channel in r²SCAN+rVV10 itself. The path is the lowest over all those hops, which may be joined through copies by symmetry. Hops that looked far lower than the highest weren't climbed. No path was tried on which the atom stays behind in place of one of the sheet's, so a lower route may exist. The landings and the path were chosen on the coarser k-mesh. In choosing the deepest minimum, one more within 0.15 eV of the lowest was also compared on the finer one.", "lab_check": "The barriers are unchecked, as we found no measured one for a metal's passage through a known opening. Against related measurements, mostly on supported sheets or bulk crystals, r²SCAN+rVV10 missed two of our marks. Taking a top under the free atom's energy plus 0.3 eV as passable, it gave 4 of 5 reported outcomes (3 of them inferred with DFT's help), but not the only one that was blocked, Au at bilayer silica. For K on graphene it gave a binding 46% (0.46 eV) stronger, and a height just over 7% lower, than those on graphite, against marks of 25% and 7%. It met our marks on 6 bond lengths in graphene's holes (1.2% off on average; 4 are EXAFS fits of N-doped carbon powders) and on adatoms' sites and magnetism (5 of 6 right, but not Co's site).", "known_errors": "The search can miss a lower path or minimum. A second one, with other random starts and twice the effort, moved 5 of 58 random cases' barriers by over 0.1 eV: one down by 0.4 eV (53%), and four up by 8 to 14%. Another learned potential led DFT to a barrier over 0.1 eV lower in 2 of 27 (by 4 to 5%), and to such a deeper minimum in 1 of 28 (by 7% of its binding). Cells about twice as large moved 10 barriers by 0.05 eV on average (1.5% of their mean, but 45% of the smallest), and their binding energies by up to 7%, though the cases that depend most on the k-mesh weren't among them. In 4 cases VASP, on the same structures, differed by up to 0.02 eV in the barrier (at most 8%) and up to 0.13 eV in the binding energy (29% of that one).", "definitions": "A minimum counts if the guest has pulled none of the sheet's atoms from its place and lies within 4.2 Å of the defect's axis, or else only where no other was found. A landing is the lowest such one that an atom dropped from that side relaxed into, which can lie within the sheet, or at which the proposed paths stopped at over 0.5 Å from the middle on that side, if the way from there has the same top. A barrier is the path's top over that landing, so it leaves out the energy to get away again afterwards. The binding energy is the free atom's and the empty sheet's, less that of the deepest minimum that counts, which needn't lie on the path. A height is over the sheet's middle plane, as that lies about the atom. The solid metal is hcp Mg.", "empty_sheet": {"cell": "C60O6", "unstrained_lattice_constant_A": 2.455, "faces_are_alike": true, "widest_straight_channel_radius_to_the_nuclei_A": 2.83, "buckling_A": 0.0, "cell_moment_muB": {"r²SCAN+rVV10": 0.0, "HSE06+rVV10": 0.0, "rev-vdW-DF2": 0.0, "RPBE": 0.0}, "work_function_of_the_upper_face_eV": 4.06, "about": "This is the lowest form that was found from starts near the plain cut. One whose atoms have hopped to other sites could be lower.", "largest_move_as_the_opening_relaxed_A": 0.04}, "free_atom_moment_muB": {"r²SCAN+rVV10": 0.0, "HSE06+rVV10": 0.0, "rev-vdW-DF2": 0.0, "RPBE": 0.0}, "energies": {"barrier_from_above_eV": {"r²SCAN+rVV10": 0.26, "HSE06+rVV10": 0.42, "rev-vdW-DF2": 0.3, "RPBE": 0.52}, "binding_energy_eV": {"r²SCAN+rVV10": 0.17, "HSE06+rVV10": 0.2, "rev-vdW-DF2": 0.19, "RPBE": -0.04}, "top_over_the_free_atom_eV": {"r²SCAN+rVV10": 0.09, "HSE06+rVV10": 0.22, "rev-vdW-DF2": 0.12, "RPBE": 0.56}, "deepest_minimum_over_the_solid_metal_eV": {"r²SCAN+rVV10": 1.64}, "top_over_the_solid_metal_eV": {"r²SCAN+rVV10": 1.91}, "deepest_minimum_over_an_adatom_on_the_perfect_sheet_eV": {"r²SCAN+rVV10": -0.03, "HSE06+rVV10": -0.03, "rev-vdW-DF2": -0.03, "RPBE": -0.01}, "top_over_an_adatom_on_the_perfect_sheet_eV": {"r²SCAN+rVV10": 0.24, "HSE06+rVV10": 0.39, "rev-vdW-DF2": 0.27, "RPBE": 0.51}}, "agreement": {"barrier_from_above": "The 4 functionals span 0.26 eV (100% of r²SCAN+rVV10's value), and agree on the sign.", "binding_energy": "The 4 functionals span 0.24 eV (141% of r²SCAN+rVV10's value), and differ in sign.", "top_over_the_free_atom": "The 4 functionals span 0.47 eV, and agree on the sign."}, "rates": {"about": "log₁₀ of the passages a second of an atom at the upper landing, by Arrhenius's law with an assumed, and not calculated, attempt frequency of 10¹³ per second. It leaves out getting away on the far side, and the atom's leaving by easier ways.", "at_100_C": {"r²SCAN+rVV10": 9.5, "HSE06+rVV10": 7.3, "rev-vdW-DF2": 8.9, "RPBE": 6.0, "spread_in_decades": 3.5}, "at_400_C": {"r²SCAN+rVV10": 11.1, "HSE06+rVV10": 9.9, "rev-vdW-DF2": 10.8, "RPBE": 9.1, "spread_in_decades": 1.9}}, "landing_from_above": {"height_A": 2.5, "nearest_neighbours_A": {"O": [3.73, 3.75, 3.76, 3.79, 3.79, 3.82]}, "guest_hirshfeld_moment_muB": 0.0, "guest_bader_charge_e": 0.09, "largest_move_of_a_sheet_atom_A": 0.02, "cell_moment_muB": {"r²SCAN+rVV10": 0.0, "HSE06+rVV10": 0.0, "rev-vdW-DF2": 0.0, "RPBE": 0.0}, "work_function_of_the_upper_face_eV": 4.01}, "top_of_the_path": {"height_A": -1.03, "nearest_neighbours_A": {"O": [2.42, 2.46]}, "guest_hirshfeld_moment_muB": 0.39, "guest_bader_charge_e": 0.66, "largest_move_of_a_sheet_atom_A": 0.04, "cell_moment_muB": {"r²SCAN+rVV10": 0.47, "HSE06+rVV10": 0.04, "rev-vdW-DF2": 0.34, "RPBE": 0.33}, "about_the_moments": "On so coarse a k-mesh a hybrid can give a sheet with little or no gap a false moment.", "work_function_of_the_upper_face_eV": 3.34, "energy_of_bending_the_sheet_alone_eV": 0.07}, "path": {"about": "From above to below, in r²SCAN+rVV10, without the finer mesh. Energies count from the landing from above, and the images' include the smearing's entropy.", "steps": [{"minimum_eV": 0.0, "height_A": 2.5, "nearest_neighbours_A": {"O": [3.73, 3.75, 3.76, 3.79, 3.79, 3.82]}}, {"hop": "climbed", "top_eV": 0.29, "images_height_A": [2.5, 1.89, 1.03, 0.57, -0.85, -1.03, -1.47, -2.05, -2.5], "images_eV": [0.0, 0.05, 0.28, 0.16, 0.23, 0.28, 0.16, 0.02, 0.0], "images_cell_moment_muB": [0.0, 0.0, 0.5, 1.4, 1.4, 0.5, 0.0, 0.0, 0.0], "its_dips_relaxed": [{"minimum_eV": 0.15, "height_A": 0.04, "nearest_neighbours_A": {"O": [2.18, 2.2]}}]}, {"minimum_eV": 0.0, "height_A": -2.5, "nearest_neighbours_A": {"O": [3.73, 3.75, 3.76, 3.79, 3.79, 3.82]}}], "crosses_this_far_from_the_axis_A": 0.8}, "structures": {"about": "Cartesian positions in Å, from r²SCAN+rVV10, of the guest and of 24 of the sheet's atoms about its way.", "cell": [[14.728, 0.0, 0.0], [-7.364, 12.755, 0.0], [0.0, 0.0, 14.0]], "empty": ["C -1.21 3.51 0.00", "O 0.00 2.83 0.00", "C -1.23 4.93 0.00", "C 2.43 -2.80 0.00", "O 2.45 -1.41 0.00", "O 2.45 1.41 0.00", "C 3.64 0.70 0.00", "C 1.21 3.51 0.00", "C 2.43 2.80 0.00", "C 3.64 -0.70 0.00", "C -3.66 -3.53 0.00", "C -4.89 -1.40 0.00", "C -4.89 1.40 0.00", "C -3.64 0.70 0.00", "C -1.23 -4.93 0.00", "C -2.43 -2.80 0.00", "C -1.21 -3.51 0.00", "C -3.64 -0.70 0.00", "O -2.45 -1.41 0.00", "O -2.45 1.41 0.00", "C -3.66 3.53 0.00", "C -2.43 2.80 0.00", "O 0.00 -2.83 0.00", "C 1.21 -3.51 0.00"], "landing_from_above": ["Mg -0.04 -0.02 2.49", "C -1.21 3.51 0.00", "O 0.00 2.82 -0.01", "C -1.23 4.93 0.00", "C 2.43 -2.80 0.00", "O 2.45 -1.41 -0.01", "O 2.45 1.41 -0.02", "C 3.64 0.70 -0.01", "C 1.21 3.51 -0.02", "C 2.43 2.80 -0.02", "C 3.64 -0.70 0.00", "C -3.66 -3.53 0.00", "C -4.89 -1.40 0.02", "C -4.89 1.40 0.01", "C -3.64 0.70 0.01", "C -1.23 -4.93 -0.02", "C -2.43 -2.80 0.00", "C -1.21 -3.51 -0.01", "C -3.64 -0.70 0.01", "O -2.45 -1.41 0.00", "O -2.45 1.41 0.00", "C -3.66 3.53 0.01", "C -2.43 2.80 0.00", "O 0.00 -2.82 -0.01", "C 1.21 -3.51 -0.01"], "top_of_the_path": ["Mg -0.71 -0.03 -1.04", "C -1.21 3.51 0.00", "O 0.00 2.82 0.00", "C -1.23 4.94 0.00", "C 2.43 -2.80 0.00", "O 2.44 -1.41 0.01", "O 2.44 1.41 0.02", "C 3.64 0.70 0.01", "C 1.22 3.51 0.00", "C 2.43 2.80 0.01", "C 3.64 -0.70 0.01", "C -3.66 -3.53 -0.01", "C -4.89 -1.41 0.00", "C -4.89 1.41 0.00", "C -3.66 0.70 -0.01", "C -1.23 -4.94 0.00", "C -2.42 -2.82 -0.01", "C -1.21 -3.51 0.00", "C -3.66 -0.70 -0.01", "O -2.44 -1.40 -0.04", "O -2.44 1.40 -0.04", "C -3.66 3.53 -0.01", "C -2.43 2.82 -0.01", "O 0.00 -2.82 0.00", "C 1.22 -3.51 0.00"]}, "run_times": ["relaxation with r²SCAN+rVV10 in our DFT code (2 atoms): 4 s on 8 vCPUs (AMD EPYC).", "starting structures, relaxed by the learned potential PET-MAD-S 1.6 (66 atoms): 47 s on 4 vCPUs (AMD EPYC).", "r²SCAN+rVV10 relaxations in our DFT code, with searches for lower electronic states, 11 runs (66 to 67 atoms): 65 to 894 s each on 16 vCPUs (AMD EPYC, Intel Xeon).", "a search for resting places and paths, by the learned potential PET-MAD-S 1.6 (67 atoms): 90 s on 8 vCPUs (Intel Xeon).", "r²SCAN+rVV10 climbing elastic band in our DFT code, with a search for lower electronic states at its top, 2 runs (67 atoms): 408 to 2,081 s each on 16 vCPUs (AMD EPYC).", "single points in our DFT code, with searches for lower electronic states, by r²SCAN+rVV10, rev-vdW-DF2, RPBE, 5 runs (1 to 67 atoms): 46 to 1,642 s each on 16 vCPUs (AMD EPYC, AMD EPYC 9755, Intel Xeon).", "HSE06+rVV10 single point in our DFT code, started from r²SCAN+rVV10's, with searches for lower electronic states, 2 runs (67 atoms): 1,015 to 1,962 s each on 16 vCPUs (Intel Xeon).", "single points in our DFT code, with searches for lower electronic states, by r²SCAN+rVV10 (66 atoms): 169 s on 16 vCPUs (Intel Xeon).", "HSE06+rVV10 single point in our DFT code, started from r²SCAN+rVV10's, with searches for lower electronic states, 2 runs (1 to 66 atoms): 12 to 24 s each on one H200.", "r²SCAN+rVV10 relaxation of the solid metal in our DFT code (2 atoms): 24 s on 8 vCPUs (AMD EPYC)."]}